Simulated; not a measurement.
{"formula": "AcScNpO6", "space_group": "P-31c", "property": "Bader charges", "method": {"name": "r²SCAN+U (U = 1 eV on Np), with Bader's analysis of the density", "program": "our DFT code", "known_error": "In our tests on over 100 crystals, our DFT code's and VASP's mean charges of an element differed by 0.01 e in the median, and by about 0.3 e at most, in perchlorates, where our DFT code's match a calculation with all the electrons."}, "notes": ["A Bader charge is not an oxidation state: in a salt it's usually smaller, and in an alloy it also counts how the atoms share the space.", "Our own script averages the atoms' charges, and gives any maximum of the density on a bond between two like atoms of a non-metal or metalloid to those atoms.", "The values leave out spin–orbit coupling.", "The remaining notes are on the crystal's structure and ground state.", "The ground state's moments on neptunium are the spins alone, without the orbital moments that spin–orbit coupling brings. The real moments on neptunium, and their order, may be quite different, or they may vanish.", "With spin–orbit coupling a gap in r²SCAN+U is usually too narrow, so it needn't be nearer the real one than the gap without.", "r²SCAN+U can choose the wrong magnetic order, or give one to a crystal that really has none."], "caution": "The crystal's structure or ground state is in some doubt; see the notes after the results.", "structure": {"cell": {"a": 5.568, "c": 10.53}, "sites": [["Sc", "2c", "1/3", "2/3", 0.25], ["Ac", "2b", 0, 0, 0], ["Np", "2d", "2/3", "1/3", 0.25], ["O", "12i", 0.0065, 0.3704, 0.6445]], "relaxed_in": "r²SCAN+U (U = 1 eV on Np)", "starting_structure": "a calculated one from the Alexandria database"}, "values": {"mean_charges_e": {"Sc": 2.09, "Ac": 2.41, "Np": 2.81, "O": -1.22}, "mean_basin_volumes_Å3": {"Sc": 8.5, "Ac": 23.1, "Np": 14.1, "O": 16.0}}, "ground_state": {"method": "r²SCAN+U", "program": "our DFT code", "energy_above_hull_meV_per_atom": 0, "magnetic_order": "ferromagnetic", "kind_of_order_is_decided_in_this_method": false}, "notes_on_the_results": {"notes": ["The remaining notes are on the crystal's structure and ground state.", "The magnetic order is undecided, since the lowest states are too close to rank with confidence.", "The gap depends on the order: in r²SCAN+U and on the same k-points, another state, with opposed spins and no net moment, has a gap that is 0.10 eV wider."]}, "run_times": {"this_property": ["Our DFT code, r²SCAN+U single point with Bader charges (18 atoms, 196 k-points, spin-polarised): 27 s on 16 vCPUs (Intel Xeon)."]}}